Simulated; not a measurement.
{"formula": "Cs2Pu3O8(TeO3)2", "space_group": "P-1", "property": "orbital make-up of the electronic states", "method": {"name": "r²SCAN+U (U = 1 eV on Pu), with Löwdin's projections of the states", "program": "dft", "known_error": "We haven't tested it with a U on an f shell, and without a U another choice of orbitals often changes a share by 10 to 60% of itself, and typically moves a centre by 0.1 eV, or by 0.3 for an early metal's d and 0.7 for a metal's p."}, "notes": ["The DFT code projects the states on free atoms' orbitals, made orthogonal by Löwdin's method, and our own script averages over energy, so counts and shares are approximate.", "A shell's centre is the mean energy of the middle 80% of its filled states, over all its element's atoms, and its marks are the means around their 10% and 90% points. Its count includes its share of the bonds, so a formally empty shell has one too.", "What a shell has below the lowest energy that is counted, as in the 2s bands of N, O and F, is left out, so its count can be short.", "Energies are from the valence-band top, and states are counted down to −12 eV, or −17 for Cs 5p and Te 5s. A shell may have gaps between its marks, so its centre is a mean and needn't be a level. Weight in a distant band can pull a mark far out, and the centre too.", "The U lowers the filled states of the shell that it acts on and raises the empty ones, so these figures depend on its size.", "In reality the 5f states of Pu are much changed by spin–orbit coupling and by correlation, which are left out, so their figures are only a rough guide.", "The shares of the highest filled and the lowest empty state are means over any states that are degenerate with them. Those within 0.3 eV can differ, since a flatter band nearby can outweigh that state.", "The rest of the states lies in shells that aren't named, such as most elements' outer s, or in no orbital, as between the atoms. Most metals' empty p shells aren't projected on, so their neighbours' counts and shares take in part of that weight.", "The empty d shell of Cs isn't projected on, so the other atoms' shares take in part of that weight.", "The d shell of Pu is wide enough to take in part of the neighbours' states, so its weight in the filled states can be too high.", "These states are calculated without spin–orbit coupling, which would split Cs 5p and Te 5p.", "The remaining notes are on the crystal's structure and ground state.", "With spin–orbit coupling a gap in r²SCAN+U is usually too narrow, so it needn't be nearer the real one than the gap without.", "r²SCAN+U can choose the wrong magnetic order, or give one to a crystal that really has none."], "caution": "The crystal's structure or ground state is in some doubt; see the notes after the results.", "values": {"filled_shells": {"Cs 5p": {"electrons_per_atom": 5.9, "centre_eV": -6.75, "lower_mark_eV": -6.9, "upper_mark_eV": -5.7}, "Pu 6d": {"electrons_per_atom": 1.6, "centre_eV": -3.74, "lower_mark_eV": -5.4, "upper_mark_eV": -2.2}, "Pu 5f": {"electrons_per_atom": 4.8, "centre_eV": -2.12, "lower_mark_eV": -3.4, "upper_mark_eV": -0.6}, "Te 5s": {"electrons_per_atom": 1.3, "centre_eV": -8.33, "lower_mark_eV": -9.7, "upper_mark_eV": -1.5}, "Te 5p": {"electrons_per_atom": 1.9, "centre_eV": -4.17, "lower_mark_eV": -5.5, "upper_mark_eV": -1.4}, "O 2p": {"electrons_per_atom": 4.6, "centre_eV": -2.72, "lower_mark_eV": -4.7, "upper_mark_eV": -0.8}}, "shares_within_0.3_eV_of_the_valence_band_top_percent": {"O 2p": 56, "Pu 5f": 39, "Pu 6d": 1, "Te 5p": 1, "the rest": 3}, "shares_within_0.3_eV_of_the_conduction_band_bottom_percent": {"Pu 5f": 88, "O 2p": 8, "Pu 6d": 1, "Te 5p": 1, "the rest": 2}, "shares_of_the_highest_filled_state_percent": {"O 2p": 57, "Pu 5f": 37, "Te 5p": 1, "Te 5s": 1, "the rest": 4}, "shares_of_the_lowest_empty_state_percent": {"Pu 5f": 91, "O 2p": 6, "Te 5p": 1, "the rest": 2}, "other_spins_edge_below_the_valence_band_top_eV": 0.35, "other_spins_edge_above_the_conduction_band_bottom_eV": 0.41, "top_and_bottom_have_opposite_spins": false}, "structure": {"cell": {"a": 6.955, "b": 7.568, "c": 8.557, "alpha": 109.22, "beta": 99.66, "gamma": 99.85}, "sites": [["Cs", "2i", 0.2932, 0.639, 0.1904], ["Pu", "1a", 0, 0, 0], ["Pu", "2i", 0.399, 0.8215, 0.776], ["Te", "2i", 0.1425, 0.3163, 0.462], ["O", "2i", 0.0298, 0.7554, 0.755], ["O", "2i", 0.0434, 0.1765, 0.9059], ["O", "2i", 0.2071, 0.5815, 0.5067], ["O", "2i", 0.3169, 0.9855, 0.0295], ["O", "2i", 0.3588, 0.2495, 0.3763], ["O", "2i", 0.3663, 0.0026, 0.6932], ["O", "2i", 0.4194, 0.6307, 0.8507]], "relaxed_in": "r²SCAN+U (U = 1 eV on Pu)", "starting_structure": "a guess, made by putting other elements into another crystal's structure, and relaxing or resizing it with learned potentials"}, "ground_state": {"method": "r²SCAN+U", "program": "dft", "energy_above_hull_meV_per_atom": 65, "magnetic_order": "ferromagnetic", "kind_of_order_is_decided_in_this_method": false}, "notes_on_the_results": {"notes": ["The highest energy at which Cs 5p holds most of the states is −6.62 eV, and the next band begins 1.10 eV above that.", "The remaining notes are on the crystal's structure and ground state.", "The ground state's moments on plutonium are the spins alone, without the orbital moments that spin–orbit coupling brings. The real moments on plutonium, and their order, may be quite different, or they may vanish.", "The magnetic order is undecided, since the lowest states are too close to rank with confidence.", "The electrons with a U may settle in several states, and this is the lowest that a search found in this cell."]}, "run_times": {"this_property": ["r²SCAN+U single point with density of states (21 atoms, 4×4×4 k-mesh, 504-point k-mesh for the density of states, spin-polarised): 7.4 min on 16 vCPUs (Intel Xeon)."]}}